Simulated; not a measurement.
{"formula": "V3O2F5", "space_group": "Immm", "property": "effective masses", "method": {"name": "r²SCAN+U without spin–orbit coupling or phonons, as the bare bands' conductivity masses, averaged over each edge's carriers at 300 K", "program": "The DFT code and BoltzTraP2 26.3.1"}, "notes": ["A carrier's mass is the harmonic mean over directions.", "The distance to the next band is the least at one k-point, among the states within 0.1 eV of the edge.", "The moments are held in their order, which a real crystal may have lost at 300 K. Another order, even of nearly the same energy, can halve or double a heavy mass.", "Values are capped at 50 mₑ. A heavier mass is only rough, and the interpolation's noise can make it far too light.", "These masses can depend strongly on the U, and with the same U two codes differed by a quarter in one of our tests. Real carriers in such a crystal may hop as small polarons, which are left out.", "The remaining notes are on the crystal's structure and ground state.", "In our tests on five chlorides and bromides, the gap in r²SCAN with a U was up to 1.5 eV too narrow. We have tested no fluoride, whose gap may be several eV too narrow.", "r²SCAN+U can choose the wrong magnetic order, or give one to a crystal that really has none."], "caution": "Some of these results are doubtful; see the notes after them.", "structure": {"cell": {"a": 6.278, "b": 7.371, "c": 13.608}, "sites": [["V", "4i", 0, 0, 0.1155], ["V", "8k", 0.25, 0.25, 0.25], ["O", "8m", 0.2249, 0, 0.2088], ["F", "4e", 0.1931, 0, 0], ["F", "8l", 0, 0.219, 0.3338], ["F", "8l", 0, 0.2775, 0.149]], "relaxed_in": "r²SCAN+U (U = 1 eV on V)", "starting_structure": "a calculated one from the Alexandria database"}, "values": {"electron_mass_mₑ": 1.7, "electron_masses_by_direction_mₑ": {"along b": 0.69, "along a": 2.8, "along c": "over 50"}, "electron_density_of_states_mass_mₑ": 2.6, "effective_density_of_conduction_states_at_300_K_per_cm3": 1.1e+20, "distance_to_the_next_conduction_band_of_its_spin_eV": 0.35, "hole_mass_mₑ": 7.1, "hole_masses_by_direction_mₑ": {"along b": 2.7, "along a": 20, "along c": "over 50"}, "hole_density_of_states_mass_mₑ": 10, "effective_density_of_valence_states_at_300_K_per_cm3": 8e+20, "distance_to_the_next_valence_band_of_its_spin_eV": 0.0}, "ground_state": {"method": "r²SCAN+U", "program": "dft", "energy_above_hull_meV_per_atom": 115, "magnetic_order": "antiferromagnetic", "kind_of_order_is_decided_in_this_method": false}, "notes_on_the_results": {"notes": ["Electrons: 0.69 mₑ along b, 2.81 along a and over 100000 along c, with a harmonic mean of 1.67. Their density-of-states mass, with all bands and valleys, is 2.61 mₑ. At the edge's own wavevector, the next band of its spin lies 0.54 eV higher. Among the states within 0.1 eV of the edge, that vertical distance falls to about 0.35 eV.", "Holes: 2.69 mₑ along b, 19.5 along a and over 14000 along c, with a harmonic mean of 7.09. Their density-of-states mass, with all bands and valleys, is 10.1 mₑ. At the edge's own wavevector, the next band of its spin lies 0.10 eV lower. Among the states within 0.1 eV of the edge, that vertical distance falls to zero.", "The gap of these bands, 0.96 eV, is well under HSE06's, 2.48, but HSE06 can overstate the gaps of such compounds, so either may be the nearer.", "The magnetic cell is twice as large as the crystal's primitive cell. That folds the bands, so the next band can be the same one, brought from another wavevector.", "The remaining notes are on the crystal's structure and ground state.", "The magnetic order is undecided, since the lowest states are too close to rank with confidence.", "The gap depends on the order: in r²SCAN+U and on the same k-points, another state, with a net moment of 6.0 μB per formula unit, has a gap that is 0.14 eV narrower."], "on_the_method": {"known_error": "We have no test on magnets or on bands as narrow as its holes', whose masses depend strongly on the functional and the U, and whose real carriers often hop as small polarons."}}, "run_times": {"this_property": ["r²SCAN+U single point with band energies, 6 runs (40 atoms, 64 k-points, spin-polarised): from 24 s (bands at 1 k-point) to 3.6 min (bands at 320 k-points) on 16 vCPUs (AMD EPYC), summing to 11 min.", "BoltzTraP2, band interpolation and Boltzmann transport (40 atoms, 20 bands, 375 irreducible k-points): 4 s on 4 vCPUs (Intel Xeon).", "Together these used 3.0 vCPU-hours."]}}